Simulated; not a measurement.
{"defect": "interstitial N", "place": "0.7 Å from the electrode's outer plane at interface 1", "stack": "monoclinic ZrO₂(010) between TiN(001) electrodes with 5.5 more O per nm²", "series": ["Interstitial N, in a stack of monoclinic ZrO₂(010) between TiN(001) electrodes with 5.5 more O per nm², by its depth", "Interstitials at interface 1, in a stack of monoclinic ZrO₂(010) between TiN(001) electrodes with 5.5 more O per nm², by the element", "Interstitial N at the interface, for monoclinic ZrO₂ between electrodes, by the electrode"], "model": "The clean cell has 300 atoms and an area of 108 Å², with sides of 10.7 and 10.8 Å. It repeats the electrode and the oxide with no vacuum, so it's a shorted capacitor with two interfaces, whose outer planes of metal are 22.0 Å apart. The electrode is 5 atomic planes of rock-salt TiN(001). It's strained by +3.3% and −2.3% in the plane, to fit the oxide, which has r²SCAN's lattice. The oxide has 6 O atoms beyond its formula for each interface. From interface 1 to 2, its planes of 8 cations have 14, 16, 16, 16, 16, 16, 16 and 14 O atoms before, between and after them. The learned potential PET-MAD annealed its faces from 2200 K, with springs that kept the electrode whole and the layers from mixing. r²SCAN took the lowest of 3 such stacks, tried 14 local disturbances on it (none of the last round lowered it by over 0.06 eV), and relaxed its atoms and period. It is one model, and a real interface has many structures.", "method": "Plane-wave PAW DFT, with waves that fade out about a cutoff of 510 eV and end at 561, a shifted 2×2×1 k-mesh and 0.2 eV of Gaussian smearing, extrapolated to none. The meta-GGA r²SCAN relaxed all the atoms. The screened hybrid HSE06, the meta-GGA LAK and the GGA PBEsol are single points on its structures. Each functional's last run had a search for lower electronic states, and a free spin unless a note says otherwise. A hybrid gives the oxide the widest gap of these, and is the least suited to the metal. The learned potential PET-MAD tried it in 14 voids of this region, and relaxed 30 more starts around the best. r²SCAN relaxed 5 of the resulting forms. Before r²SCAN's lowest form was chosen, another learned potential relaxed 64 distortions of the best so far, and r²SCAN relaxed 2 of the new forms that it gave. The lattice is the clean stack's. Every formation energy includes r²SCAN's step to a 4×4×1 mesh, which is +0.02 eV. The oxide's band edges are its bulk's in the same functional, lined up by the potential at its inner atoms. The cell is neutral, so any charge on the defect comes from the electrodes, whose Fermi level sets it. Every value is for this cell's 9.2 × 10¹³ defects per cm², with no correction to a lone defect. Inside the oxide that density favours smaller charges, lowers a positive defect's levels and raises a negative one's. No value has vibrations or temperature.", "known_errors": "Against 10 measured barriers for electrons, in stacks with stoichiometric interfaces, HSE06 was 1.34 eV off on average (42% of their size), mostly too low. That failed our check, as it did no better between like cases than predicting no change. Against 8 measured barriers for electrons, in stacks with oxidised interfaces, HSE06 was 0.80 eV off on average (25% of their size), mostly too low. That failed our check, as it did no better between like cases than predicting no change. A defect's shift of the barrier had the measured sign in 9 of 9 cases in HSE06, as a median over sites, though 7 of those medians were under 0.1 eV. No formation energy or size of a shift was checked. Where this model's barriers differ from a real gate's, a defect inside the oxide can take another charge there, and its energy differs by about its charge times that. In r²SCAN, doubling the cell's area (at one k-point) lowered the formation energies of charged defects inside the oxide by 0.07 to 0.21 eV in HfO₂ (four cases, averaging 3.5% of their mean size) and by 0.4 to 0.5 eV in SiO₂ (three, 23%). It moved two in amorphous Al₂O₃ by −0.1 and +0.7 eV, the second of which had rebuilt the small cell's glass, and two at an interface by up to 0.06 eV. A harder search, from other random starts, agreed within 0.02 eV in 22 of 23 sampled cases, and lowered one O vacancy in a glass by 1.4 eV (23%). Both used only PET-MAD. Further starts from another learned potential lowered 5 of 50 cases by over 0.1 eV, by a median of 0.4 eV (19%) and up to 4.8, and the method says whether this case had those. No search annealed, so a lower form can still be missed, above all in a glass.", "notes": ["In r²SCAN the bonding also changed over 5 Å from the defect (O127–Zr131 and Zr131–O152), which is particular to this model, and the bands' shifts include that dipole.", "The barrier's shift is this form's, and not the defect's in general. In r²SCAN another form, in which no atom has left its site, is 0.53 eV higher, and at this cell's density shifts it by −0.08 eV instead of +0.12."], "conventions": "A formation energy exchanges atoms with N₂ molecules. Edges and peaks count from the Fermi level, and the near atoms' places from the defect, with z rising through the oxide from interface 1 to 2. The barrier runs from the Fermi level to the oxide's conduction edge. The bands' shift fades towards a far electrode because the two are shorted. The barrier's shift follows that of the bands back to the nearer interface, and a positive one raises the electrode's effective work function.", "formation_energy_eV": {"HSE06": 1.08, "LAK": 1.41, "r²SCAN": 1.22, "PBEsol": 1.05}, "electron_barrier_of_the_clean_interface_eV": {"HSE06": 1.68, "LAK": 1.42, "r²SCAN": 1.39, "PBEsol": 1.18}, "shift_of_that_barrier_eV": {"HSE06": 0.15, "LAK": 0.11, "r²SCAN": 0.12, "PBEsol": 0.1}, "agreement_of_the_functionals": {"formation_energy": "the same sign in all, with a spread of 0.36 eV, or 30% of its mean size", "shift_of_the_barrier": "the same sign in all, with a spread of 0.05 eV, or 42% of its mean size"}, "relaxed_structure": {"r²SCAN": {"bonds_angstrom": {"N301": {"N102": 1.37, "Ti118": 1.97, "Ti105": 1.98, "Zr130": 2.3}}, "new_bonds_between_host_atoms_angstrom": {"Ti111–O292": 2.07, "Ti118–O125": 2.05, "O127–Zr131": 2.8, "Zr133–O289": 2.24}, "broken_bonds_angstrom": {"N88–Ti118": 3.23, "N102–Ti118": 3.02, "Ti105–O289": 3.24, "N116–Ti118": 3.17, "Zr131–O152": 3.3, "Zr133–O292": 2.86}, "largest_move_of_a_host_atom_angstrom": {"within 5 Å": 1.15, "beyond": 0.45}, "near_atoms_angstrom": {"N301": [0.0, 0.0, 0.0], "N102": [0.54, -0.93, -0.85], "Ti118": [-1.88, 0.5, 0.27], "Ti105": [0.94, 1.66, -0.52], "Zr130": [0.71, -0.01, 2.19], "O289": [-1.11, 1.06, 1.92], "O124": [-0.22, -2.06, 1.44], "O126": [1.52, 1.74, 1.27], "N106": [-1.48, 2.16, -0.8], "Ti114": [0.2, -2.88, -0.22], "O293": [2.4, -1.11, 1.2], "Ti113": [2.59, -1.14, -0.69], "Ti87": [0.4, -0.63, -2.88], "N101": [2.83, 1.09, -0.89], "O291": [-2.79, -1.0, 1.21], "N116": [-1.93, -2.48, -0.82], "N75": [0.73, 1.52, -2.78]}}}, "other_minima_without_the_electronic_search": {"r²SCAN": [{"eV_higher": 0.23, "bonded_to": "two Ti, one N and one Zr"}, {"eV_higher": 0.53, "bonded_to": "three Ti and one N"}, {"eV_higher": 0.67, "bonded_to": "three Ti and one N"}, {"eV_higher": 0.98, "bonded_to": "three Ti and one N"}]}, "electrons": {"HSE06": {"oxide_edges_nearest_the_defect_in_the_clean_stack_eV": {"valence": -3.53, "conduction": 1.68}, "bader_electrons_gained_by_the_electrode": -0.96, "bader_charges": {"N301": -1.01, "N102": -1.04, "Ti118": 2.26, "Ti105": 2.12, "Zr130": 2.7}, "their_changes_from_the_clean_stack": {"N102": 0.62, "Ti118": 0.05, "Ti105": -0.02, "Zr130": -0.02}, "spin_on_the_near_atoms_muB": 0.0, "shift_of_the_oxide's_bands_eV_by_distance_from_that_interface": {"4 Å": 0.1, "8 Å": 0.11, "11 Å": 0.07, "14 Å": 0.06, "18 Å": 0.03}}, "LAK": {"oxide_edges_nearest_the_defect_in_the_clean_stack_eV": {"valence": -2.86, "conduction": 1.42}, "bader_electrons_gained_by_the_electrode": -0.97, "bader_charges": {"N301": -1.0, "N102": -1.03, "Ti118": 2.24, "Ti105": 2.11, "Zr130": 2.69}, "their_changes_from_the_clean_stack": {"N102": 0.63, "Ti118": 0.06, "Ti105": -0.02, "Zr130": -0.01}, "spin_on_the_near_atoms_muB": 0.0, "shift_of_the_oxide's_bands_eV_by_distance_from_that_interface": {"4 Å": 0.07, "8 Å": 0.08, "11 Å": 0.05, "14 Å": 0.04, "18 Å": 0.03}}, "r²SCAN": {"oxide_edges_nearest_the_defect_in_the_clean_stack_eV": {"valence": -2.76, "conduction": 1.39}, "bader_electrons_gained_by_the_electrode": -0.93, "bader_charges": {"N301": -0.97, "N102": -1.0, "Ti118": 2.19, "Ti105": 2.05, "Zr130": 2.65}, "their_changes_from_the_clean_stack": {"N102": 0.61, "Ti118": 0.05, "Ti105": -0.02, "Zr130": -0.02}, "spin_on_the_near_atoms_muB": 0.0, "shift_of_the_oxide's_bands_eV_by_distance_from_that_interface": {"4 Å": 0.08, "8 Å": 0.08, "11 Å": 0.05, "14 Å": 0.04, "18 Å": 0.03}}, "PBEsol": {"oxide_edges_nearest_the_defect_in_the_clean_stack_eV": {"valence": -2.41, "conduction": 1.18}, "bader_electrons_gained_by_the_electrode": -0.88, "bader_charges": {"N301": -0.92, "N102": -0.95, "Ti118": 2.08, "Ti105": 1.94, "Zr130": 2.54}, "their_changes_from_the_clean_stack": {"N102": 0.58, "Ti118": 0.05, "Ti105": -0.02, "Zr130": -0.02}, "spin_on_the_near_atoms_muB": 0.0, "shift_of_the_oxide's_bands_eV_by_distance_from_that_interface": {"4 Å": 0.07, "8 Å": 0.07, "11 Å": 0.05, "14 Å": 0.04, "18 Å": 0.02}}}, "run_times": ["survey of an interstitial's places with the learned potential PET-MAD (301 atoms): 184 s on 16 vCPUs (AMD EPYC).", "search of the defect's forms with the learned potential PET-MAD (301 atoms): 517 s on 16 vCPUs (Intel Xeon).", "relaxation with r²SCAN, 6 runs (300 to 301 atoms): 106 to 1,005 s each on 16 vCPUs (AMD EPYC, Intel Xeon Platinum 8259CL).", "single point with r²SCAN, 2 runs (300 atoms): 220 to 576 s each on 32 vCPUs (AMD EPYC).", "relaxations with a learned potential, and not DFT (301 atoms): 11 s on one shared H100.", "relaxation with r²SCAN, 3 runs (300 to 301 atoms): 19 to 23 s each on one H100.", "single point with r²SCAN, 2 runs (301 atoms): 19 to 45 s each on one H100.", "single point with HSE06 (300 atoms): 459 s on one H200.", "single point with HSE06 (301 atoms): 294 s on one H100.", "single point with LAK (300 atoms): 577 s on 32 vCPUs (AMD EPYC).", "single point with LAK (301 atoms): 49 s on one H100.", "single point with PBEsol (300 atoms): 418 s on 32 vCPUs (AMD EPYC).", "single point with PBEsol (301 atoms): 35 s on one H100."]}